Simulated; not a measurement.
{"material": "P6₃/mmc C(0001) on P-62m TaN(11-20)", "family": "joints between two conductors", "design": {"substrate": "TaN", "film": "C P6_3/mmc", "fit": 1}, "method": "One abrupt interface between two stoichiometric slabs in vacuum, at 0 K, with the film strained to the substrate. Indices are on the axes of each space group's standard setting. Each crystal was relaxed beforehand in r²SCAN+rVV10 in VASP. The learned potential PET-MAD ranked its faces and endings, and with D3 chose the arrangement, and but for magnetic metals and some other magnets set the film's thinning and inner displacements and each slab's far face, which DFT holds as they are. r²SCAN+rVV10 in our DFT code (PAW, 480 eV, dipole correction) relaxed up to 6 Å on each side of the interface, and the same atoms of each slab alone, for up to three pairs of endings. The values are those of the pair with the highest work of separation less the cost of its two cuts, which is the potential's less what the bare slabs gain in DFT. That pair's bare substrate is then looked up in a table, made once beforehand, of the slabs that this library's calculations relaxed for the same cut of that face. The lowest in the same cell and on the same k-mesh is taken, unless one on another mesh, or in a smaller cell that tiles this one, is clearly lower. Any with more paired anions is passed over. The table's slab is run as it stands, in this cell and on this k-mesh, and here it's 0.43 J/m² lower than the search's own. So the work of separation, the substrate's bare levels and the contact potential are that slab's. The bare film is the search's own, and may not be its lowest. The film is then joined to that slab again, as it is wherever under 0.5 J/m² of work is left. On that build the new cell ends 0.42 J/m² below the first, so it's reported, and its positions from the learned potential are that placing's. The single points of both bare slabs are then that build's too.", "check_against_measurements": {"summary": "The works were compared with published values for 30 pairs. The 6 pairs of solid elements, whose values rest on estimated surface energies, were 0.27 J/m² off (root mean square), but the 24 of a metal on a carbide, nitride or boride, mostly measured as liquid drops and then raised by 28% (the median by which the solid metals' calculated surface energies exceed their liquids' measured surface tensions), were 1.3 J/m² too high on average, and their differences hardly beat predicting none (1.15 against 1.26 J/m²). The work functions of 41 faces, nearly all of elements, were 0.31 eV off, and 0.11 eV too low on average. Works between other compounds, and the distance, are unchecked. About a fifth of the library was added after this comparison: most of its magnets, ordered alloys and semimetals, every crystal of over 24 atoms, and those with Pr, Nd or a noble gas.", "properties": {"work of separation": {"bar": "missed, with an error in a change of 1.18 J/m², against a bar of 0.45 and 1.44 for predicting no change", "least_change_taken_as_resolved": "1.45 J/m²"}, "contact potential": {"bar": "missed, with an error in a change of 0.41 eV, against a bar of 0.30 and 0.82 for predicting no change", "least_change_taken_as_resolved": "0.45 eV"}}}, "warnings": ["Nothing tests how far the two crystals would react in time, or whether this interface could be grown. Other faces, endings or oxygen contents can give very different values."], "caution": "Some of these results are doubtful; see the notes after them.", "substrate": {"formula": "TaN", "space_group": "P-62m", "lattice_lengths_A": [5.193, 5.193, 2.905], "face": "(11-20)", "cells_in_the_ending": 1, "outer_planes_before_relaxing": "N₂, N at 0.5 Å, Ta₃ at 1.0 Å, N₂ at 2.6 Å", "on_the_relaxed_bare_face": "each element's outermost atom lies at a depth of 0.0 Å for N and 0.6 Å for Ta", "bare_work_function_eV": 5.1}, "film": {"formula": "C", "space_group": "P6_3/mmc", "lattice_lengths_A": [2.456, 2.456, 6.64], "face": "(0001)", "cells_in_the_ending": 1, "outer_planes_before_relaxing": "C₂, C₂ at 3.3 Å", "note": "The lattice lengths are the unstrained crystal's, and the bare levels the strained film's.", "bare_work_function_eV": 4.29}, "fit": "15 cells of C(0001) on 3 of TaN(11-20), with [25-70] along [0001], in 78.4 Å² and 210 atoms; the film is strained by +2.5% and −2.4% in the plane and +0.2% along its normal", "values": {"work_of_separation_J_per_m2": 0.45, "shortest_distance_across_A": 3.26, "contact_potential_eV": -0.81}, "standard_errors": {"contact_potential_eV": 0.17}, "definitions": {"work_of_separation_J_per_m2": "The energy to part the interface into two relaxed slabs, with the film still strained.", "shortest_distance_across_A": "The shortest distance between an atom of the substrate and one of the film.", "contact_potential_eV": "The film's work function less the substrate's, on the bare faces that join.", "standard_errors": "Rough allowances for tied endings, a field in a slab, charge in r²SCAN's bands or a semimetal's gap on the k-mesh. They aren't statistical, and leave out the method's own error."}, "search": ["the learned potential PET-MAD, with D3's dispersion, relaxed 32 placings, and has a work of separation of 0.38 J/m² for the first joined cell, against its own bare slabs", "TaN ends, before relaxing and in one cell of its face, in N₂, N at 0.5 Å, Ta₃ at 1.0 Å, N₂ at 2.6 Å", "C ends, before relaxing and in one cell of its face, in C₂, C₂ at 3.3 Å"], "other_endings": [], "bonding": "shortest distance across 3.26 Å (C–N, the film's atom first); contacts within 1.17 times their covalent radii and 0.7 Å of both atoms' shortest: none", "structure": {"cell_A": [[8.715, 0.0, 0.0], [0.0, 8.994, 0.0], [0.0, 0.0, 38.4]], "symbols": "Ta Ta Ta N N N Ta Ta Ta N N N Ta Ta Ta N N N Ta Ta Ta N N N Ta Ta Ta N N N Ta Ta Ta N N N Ta Ta Ta N N N Ta Ta Ta N N N Ta Ta Ta N N N Ta Ta Ta N N N Ta Ta Ta N N N Ta Ta Ta N N N Ta Ta Ta N N N Ta Ta Ta N N N Ta Ta Ta N N N C C C C C C C C C C C C C C C C C C C C C C C C C C C C C C C C C C C C C C C C C C C C C C C C C C C C C C C C C C C C C C C C C C C C C C C C C C C C C C C C C C C C C C C C C C C C C C C C C C C C C C C C C C C C C C C C C C C C C C C C", "substrate_atoms": 90, "positions_from_the_learned_potential_A": [[0.0, 0.01, 6.78], [1.45, 6.02, 7.12], [1.45, 3.0, 7.13], [0.0, 4.51, 7.03], [8.71, 7.41, 7.97], [0.0, 1.61, 7.97], [8.71, 4.5, 9.41], [1.46, 1.49, 9.57], [1.45, 7.51, 9.57], [0.0, 0.0, 10.13], [0.0, 2.79, 10.52], [0.0, 6.21, 10.51], [0.0, 0.0, 12.13], [1.45, 6.0, 12.13], [1.45, 3.0, 12.13], [0.0, 4.5, 12.69], [0.0, 7.23, 13.15], [0.0, 1.77, 13.15], [0.0, 4.5, 14.72], [1.45, 1.51, 14.74], [1.45, 7.48, 14.74], [0.0, 8.99, 15.54], [0.0, 2.75, 15.7], [0.0, 6.24, 15.7], [7.26, 8.99, 17.34], [1.45, 6.04, 17.3], [1.45, 2.96, 17.3], [8.71, 4.5, 17.83], [8.71, 7.51, 17.95], [0.0, 1.49, 17.95], [2.91, 0.01, 6.78], [4.36, 6.02, 7.12], [4.36, 3.0, 7.13], [2.91, 4.51, 7.03], [2.9, 7.41, 7.97], [2.91, 1.61, 7.97], [2.9, 4.5, 9.41], [4.36, 1.49, 9.57], [4.36, 7.51, 9.57], [2.91, 0.0, 10.13], [2.91, 2.79, 10.52], [2.91, 6.21, 10.51], [2.9, 0.0, 12.13], [4.36, 6.0, 12.13], [4.36, 3.0, 12.13], [2.9, 4.5, 12.69], [2.9, 7.23, 13.15], [2.9, 1.77, 13.15], [2.91, 4.5, 14.72], [4.36, 1.51, 14.74], [4.36, 7.48, 14.74], [2.9, 8.99, 15.54], [2.9, 2.75, 15.7], [2.9, 6.24, 15.7], [1.45, 8.99, 17.34], [4.36, 6.04, 17.3], [4.36, 2.96, 17.3], [2.9, 4.5, 17.83], [2.9, 7.51, 17.95], [2.9, 1.49, 17.95], [5.81, 0.01, 6.78], [7.26, 6.02, 7.12], [7.26, 3.0, 7.13], [5.81, 4.51, 7.03], [5.81, 7.41, 7.97], [5.81, 1.61, 7.97], [5.81, 4.5, 9.41], [7.26, 1.49, 9.57], [7.26, 7.51, 9.57], [5.81, 0.0, 10.13], [5.81, 2.79, 10.52], [5.81, 6.21, 10.51], [5.81, 0.0, 12.13], [7.26, 6.0, 12.13], [7.26, 3.0, 12.13], [5.81, 4.5, 12.69], [5.81, 7.23, 13.15], [5.81, 1.77, 13.15], [5.81, 4.5, 14.72], [7.26, 1.51, 14.74], [7.26, 7.48, 14.74], [5.81, 8.99, 15.54], [5.81, 2.75, 15.7], [5.81, 6.24, 15.7], [4.36, 8.99, 17.34], [7.26, 6.04, 17.3], [7.26, 2.96, 17.3], [5.81, 4.5, 17.83], [5.81, 7.51, 17.95], [5.81, 1.49, 17.95], [7.03, 3.76, 31.62], [6.64, 2.37, 31.62], [7.08, 3.71, 28.09], [5.73, 3.3, 28.09], [7.04, 3.67, 24.73], [6.65, 2.28, 24.72], [7.08, 3.76, 21.37], [5.73, 3.35, 21.37], [7.61, 1.36, 31.62], [7.22, 8.97, 31.62], [7.66, 1.31, 28.09], [6.31, 0.9, 28.09], [7.62, 1.27, 24.73], [7.23, 8.88, 24.73], [7.66, 1.36, 21.37], [6.31, 0.95, 21.37], [8.19, 7.96, 31.62], [7.8, 6.57, 31.62], [8.24, 7.91, 28.09], [6.89, 7.5, 28.09], [8.2, 7.87, 24.73], [7.81, 6.48, 24.73], [8.24, 7.95, 21.37], [6.89, 7.55, 21.37], [4.7, 4.36, 31.62], [4.32, 2.97, 31.62], [4.76, 4.31, 28.09], [3.4, 3.9, 28.09], [4.72, 4.27, 24.73], [4.32, 2.88, 24.73], [4.75, 4.36, 21.37], [3.4, 3.95, 21.37], [5.29, 1.96, 31.62], [4.9, 0.57, 31.62], [5.34, 1.91, 28.09], [3.98, 1.5, 28.09], [5.3, 1.88, 24.73], [4.91, 0.49, 24.72], [5.33, 1.96, 21.37], [3.98, 1.55, 21.37], [5.87, 8.56, 31.62], [5.48, 7.17, 31.62], [5.92, 8.51, 28.09], [4.57, 8.1, 28.09], [5.88, 8.47, 24.73], [5.48, 7.08, 24.73], [5.91, 8.56, 21.37], [4.56, 8.15, 21.37], [6.45, 6.16, 31.62], [6.06, 4.77, 31.62], [6.5, 6.11, 28.09], [5.15, 5.7, 28.09], [6.46, 6.07, 24.73], [6.07, 4.68, 24.73], [6.49, 6.16, 21.37], [5.15, 5.75, 21.37], [2.38, 4.96, 31.62], [1.99, 3.57, 31.62], [2.43, 4.91, 28.09], [1.08, 4.5, 28.09], [2.39, 4.87, 24.73], [2.0, 3.48, 24.73], [2.43, 4.96, 21.37], [1.08, 4.55, 21.37], [2.96, 2.56, 31.62], [2.57, 1.17, 31.62], [3.02, 2.51, 28.09], [1.66, 2.1, 28.09], [2.97, 2.47, 24.73], [2.58, 1.08, 24.73], [3.01, 2.56, 21.37], [1.66, 2.15, 21.37], [3.54, 0.17, 31.62], [3.15, 7.77, 31.62], [3.6, 0.11, 28.09], [2.24, 8.7, 28.09], [3.56, 0.08, 24.73], [3.16, 7.68, 24.73], [3.59, 0.16, 21.37], [2.24, 8.75, 21.37], [4.12, 6.76, 31.62], [3.74, 5.37, 31.62], [4.18, 6.71, 28.09], [2.82, 6.3, 28.09], [4.14, 6.67, 24.73], [3.74, 5.28, 24.73], [4.17, 6.76, 21.37], [2.82, 6.35, 21.37], [0.64, 3.16, 31.62], [0.25, 1.77, 31.62], [0.69, 3.11, 28.09], [8.05, 2.7, 28.09], [0.65, 3.07, 24.73], [0.26, 1.68, 24.73], [0.69, 3.16, 21.37], [8.05, 2.74, 21.37], [1.22, 0.76, 31.62], [0.83, 8.37, 31.62], [1.27, 0.71, 28.09], [8.63, 0.3, 28.09], [1.23, 0.67, 24.73], [0.84, 8.28, 24.72], [1.26, 0.76, 21.37], [8.63, 0.35, 21.37], [1.8, 7.36, 31.62], [1.41, 5.97, 31.62], [1.85, 7.31, 28.09], [0.5, 6.9, 28.09], [1.81, 7.27, 24.73], [1.42, 5.88, 24.73], [1.85, 7.36, 21.37], [0.5, 6.94, 21.37], [0.06, 5.56, 31.62], [8.38, 4.17, 31.62], [0.11, 5.51, 28.09], [7.47, 5.1, 28.09], [0.07, 5.47, 24.73], [8.39, 4.09, 24.73], [0.1, 5.55, 21.37], [7.47, 5.15, 21.37]], "relaxed_positions_A": [[0.0, 0.01, 6.78], [1.45, 6.02, 7.12], [1.45, 3.0, 7.13], [0.0, 4.51, 7.03], [8.71, 7.41, 7.97], [0.0, 1.61, 7.97], [8.71, 4.5, 9.41], [1.46, 1.49, 9.57], [1.45, 7.51, 9.57], [0.0, 0.0, 10.13], [0.0, 2.79, 10.52], [0.0, 6.21, 10.51], [0.0, 0.0, 12.13], [1.45, 6.0, 12.13], [1.45, 3.0, 12.13], [0.0, 4.5, 12.69], [0.0, 7.23, 13.15], [0.0, 1.77, 13.15], [0.0, 4.5, 14.72], [1.45, 1.51, 14.74], [1.45, 7.48, 14.74], [0.0, 8.99, 15.54], [-0.0, 2.75, 15.7], [-0.0, 6.24, 15.7], [7.26, 8.99, 17.33], [1.45, 6.04, 17.3], [1.45, 2.96, 17.3], [8.71, 4.5, 17.83], [8.71, 7.51, 17.95], [0.0, 1.49, 17.95], [2.91, 0.01, 6.78], [4.36, 6.02, 7.12], [4.36, 3.0, 7.13], [2.91, 4.51, 7.03], [2.9, 7.41, 7.97], [2.91, 1.61, 7.97], [2.9, 4.5, 9.41], [4.36, 1.49, 9.57], [4.36, 7.51, 9.57], [2.91, 0.0, 10.13], [2.91, 2.79, 10.52], [2.91, 6.21, 10.51], [2.9, 0.0, 12.13], [4.36, 6.0, 12.13], [4.36, 3.0, 12.13], [2.9, 4.5, 12.69], [2.9, 7.23, 13.15], [2.9, 1.77, 13.15], [2.9, 4.5, 14.72], [4.36, 1.51, 14.74], [4.36, 7.48, 14.74], [2.9, 8.99, 15.54], [2.9, 2.75, 15.7], [2.91, 6.24, 15.7], [1.45, 8.99, 17.34], [4.36, 6.04, 17.3], [4.36, 2.96, 17.3], [2.91, 4.5, 17.84], [2.91, 7.51, 17.95], [2.9, 1.49, 17.95], [5.81, 0.01, 6.78], [7.26, 6.02, 7.12], [7.26, 3.0, 7.13], [5.81, 4.51, 7.03], [5.81, 7.41, 7.97], [5.81, 1.61, 7.97], [5.81, 4.5, 9.41], [7.26, 1.49, 9.57], [7.26, 7.51, 9.57], [5.81, 0.0, 10.13], [5.81, 2.79, 10.52], [5.81, 6.21, 10.51], [5.81, 0.0, 12.13], [7.26, 6.0, 12.13], [7.26, 3.0, 12.13], [5.81, 4.5, 12.69], [5.81, 7.23, 13.15], [5.81, 1.77, 13.15], [5.81, 4.5, 14.72], [7.26, 1.51, 14.74], [7.26, 7.48, 14.74], [5.81, 8.99, 15.54], [5.81, 2.75, 15.7], [5.81, 6.24, 15.7], [4.36, 8.99, 17.34], [7.26, 6.04, 17.3], [7.26, 2.96, 17.3], [5.81, 4.5, 17.83], [5.81, 7.51, 17.95], [5.81, 1.49, 17.95], [7.02, 3.86, 31.3], [6.63, 2.47, 31.3], [7.07, 3.81, 27.77], [5.71, 3.4, 27.77], [7.02, 3.66, 24.45], [6.62, 2.27, 24.45], [7.06, 3.75, 21.12], [5.71, 3.34, 21.13], [7.6, 1.47, 31.3], [7.21, 9.07, 31.3], [7.65, 1.41, 27.77], [6.3, 1.0, 27.77], [7.6, 1.27, 24.45], [7.2, 8.87, 24.45], [7.64, 1.35, 21.14], [6.29, 0.94, 21.14], [8.18, 8.06, 31.3], [7.79, 6.67, 31.3], [8.23, 8.01, 27.77], [6.88, 7.6, 27.77], [8.17, 7.86, 24.45], [7.78, 6.47, 24.45], [8.22, 7.95, 21.14], [6.87, 7.54, 21.14], [4.69, 4.46, 31.3], [4.3, 3.07, 31.3], [4.74, 4.41, 27.77], [3.39, 4.0, 27.77], [4.69, 4.26, 24.45], [4.3, 2.87, 24.45], [4.73, 4.35, 21.13], [3.38, 3.94, 21.13], [5.27, 2.07, 31.3], [4.88, 0.68, 31.3], [5.33, 2.01, 27.77], [3.97, 1.6, 27.77], [5.27, 1.87, 24.45], [4.88, 0.48, 24.45], [5.32, 1.95, 21.14], [3.97, 1.54, 21.14], [5.85, 8.66, 31.3], [5.47, 7.27, 31.3], [5.91, 8.61, 27.77], [4.55, 8.2, 27.77], [5.85, 8.46, 24.45], [5.46, 7.07, 24.45], [5.9, 8.54, 21.14], [4.55, 8.14, 21.13], [6.43, 6.26, 31.3], [6.05, 4.87, 31.3], [6.49, 6.21, 27.77], [5.13, 5.8, 27.77], [6.43, 6.06, 24.45], [6.04, 4.67, 24.45], [6.48, 6.15, 21.12], [5.13, 5.74, 21.12], [2.37, 5.06, 31.3], [1.98, 3.67, 31.3], [2.42, 5.01, 27.77], [1.07, 4.6, 27.77], [2.37, 4.86, 24.45], [1.97, 3.48, 24.45], [2.41, 4.95, 21.13], [1.06, 4.54, 21.13], [2.95, 2.67, 31.3], [2.56, 1.27, 31.3], [3.0, 2.61, 27.77], [1.65, 2.2, 27.77], [2.94, 2.47, 24.45], [2.55, 1.08, 24.45], [2.99, 2.55, 21.13], [1.64, 2.14, 21.12], [3.53, 0.27, 31.3], [3.14, 7.87, 31.3], [3.58, 0.21, 27.77], [2.23, 8.8, 27.77], [3.53, 0.07, 24.45], [3.14, 7.67, 24.45], [3.58, 0.15, 21.13], [2.22, 8.74, 21.13], [4.11, 6.86, 31.3], [3.72, 5.47, 31.3], [4.16, 6.81, 27.77], [2.81, 6.4, 27.77], [4.11, 6.66, 24.45], [3.72, 5.27, 24.45], [4.15, 6.75, 21.12], [2.8, 6.34, 21.13], [0.62, 3.27, 31.3], [0.24, 1.87, 31.3], [0.68, 3.21, 27.77], [8.04, 2.8, 27.77], [0.62, 3.06, 24.45], [0.23, 1.67, 24.45], [0.67, 3.15, 21.12], [8.03, 2.74, 21.12], [1.21, 0.87, 31.3], [0.82, 8.47, 31.3], [1.26, 0.81, 27.77], [8.62, 0.4, 27.77], [1.2, 0.66, 24.45], [0.81, 8.27, 24.45], [1.25, 0.75, 21.13], [8.61, 0.34, 21.14], [1.79, 7.46, 31.3], [1.4, 6.07, 31.3], [1.84, 7.41, 27.77], [0.49, 7.0, 27.77], [1.79, 7.26, 24.45], [1.39, 5.87, 24.45], [1.83, 7.35, 21.14], [0.48, 6.93, 21.14], [0.04, 5.66, 31.3], [8.37, 4.27, 31.3], [0.1, 5.61, 27.77], [7.46, 5.2, 27.77], [0.04, 5.47, 24.45], [8.37, 4.08, 24.45], [0.09, 5.55, 21.13], [7.45, 5.14, 21.12]], "largest_force_eV_per_A": 0.184}, "notes_on_the_results": {"warnings": ["C has few states at its Fermi level, which its faces, strain or doping can therefore move, and it's calculated without spin–orbit coupling. On this k-mesh its slab shows a gap of 0.35 eV, within which that level is unsure, and the standard errors allow half of it.", "The joined cell has rearranged, moving an atom of Ta in TaN by 1.5 Å, and another search could end elsewhere.", "Alone, the slab of TaN has rearranged, moving an atom of Ta by 1.5 Å, much as in the joined cell. Its bare levels are that slab's, and the work is measured against it.", "The comparison with measurements had each search's own bare slabs and joined cell, so it doesn't test a work that is found this way."]}, "run_times": ["structure search with the learned potential PET-MAD and D3 (210 atoms): 899 s on 16 vCPUs (AMD EPYC).", "r²SCAN+rVV10 relaxation of a slab in our DFT code, 4 runs (90 to 210 atoms): 75 to 977 s each on 16 vCPUs (AMD EPYC, Intel Xeon).", "r²SCAN+rVV10 single point of a slab in our DFT code (210 atoms): 461 s on 60 vCPUs (Intel Xeon).", "r²SCAN+rVV10 single point of a slab in our DFT code, 2 runs (90 to 120 atoms): 93 to 114 s each on 16 vCPUs (AMD EPYC).", "r²SCAN+rVV10 single point of the table's slab in our DFT code (90 atoms): 375 s on 16 vCPUs (Intel Xeon).", "r²SCAN+rVV10 single point of a slab in our DFT code, 2 runs (210 atoms): 515 to 821 s each on 60 vCPUs (Intel Xeon).", "r²SCAN+rVV10 single point of a slab in our DFT code (90 atoms): 114 s on 32 vCPUs (Intel Xeon).", "r²SCAN+rVV10 single point of a slab in our DFT code (120 atoms): 229 s on 16 vCPUs (Intel Xeon).", "search of a film's placings with the learned potential PET-MAD and D3 (210 atoms): 152 s on 16 vCPUs (AMD EPYC).", "r²SCAN+rVV10 relaxation of a slab in our DFT code (210 atoms): 2,481 s on 16 vCPUs (Intel Xeon)."]}